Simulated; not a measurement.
{"formula": "CaSbF5", "space_group": "P2_1/c", "property": "phonon spectrum", "method": {"name": "harmonic phonons by finite displacements in r²SCAN", "program": "The DFT code for the forces and phonopy 4.13 for the interpolation, with our own scripts for the force constants and sums", "known_error": "In our tests of r²SCAN on insulators without moments, the highest optical frequency at Γ, without any longitudinal shift, was typically 1.3% from the measured one (91 crystals) and the entropy at 298 K 1.2% (62), with nine in ten within about 6 and 4%, but one soft polar mode was 30% too low."}, "notes": ["The force constants are from frozen waves at 8 distinct wavevectors, on a superlattice that is at least 11 Å across.", "The LO–TO splitting is from Born charges and ε∞ found by perturbation theory with r²SCAN.", "The optical frequencies at Γ are without the shift of the longitudinal modes.", "The sums over the modes are given whether or not the crystal survives to each temperature, and leave out anharmonicity and thermal expansion.", "An instability between the calculated wavevectors could be missed, as could a weak one to a uniform strain.", "The Debye temperature is that of a Debye spectrum with the same mean frequency, and can lie far from the usual one, which rests on the sound waves.", "The dispersion's lines are in the reciprocal axes of the conventional cell, and run from Γ up to the wave that doubles the primitive cell. A point with * is interpolated, which is least sure for the lowest branches, and can make a real mode imaginary. At ζ = 0 the longitudinal modes have their shift for that direction.", "Wavevectors q are in the reciprocal axes of the conventional cell.", "The values leave out spin–orbit coupling.", "The remaining notes are on the crystal's structure and ground state.", "The gap of a halide in r²SCAN is typically 25 to 35% too narrow, by our tests."], "caution": "The crystal's structure or ground state is in some doubt; see the notes after the results.", "structure": {"cell": {"a": 5.989, "b": 10.875, "c": 8.046, "beta": 129.18}, "sites": [["Ca", "4e", -0.0061, 0.0123, 0.2477], ["Sb", "4e", 0.4365, 0.748, 0.6577], ["F", "4e", 0.1459, 0.5989, 0.0607], ["F", "4e", 0.1655, 0.5922, 0.5933], ["F", "4e", 0.1413, 0.7335, 0.3415], ["F", "4e", 0.3889, 0.1156, 0.918], ["F", "4e", 0.4071, 0.1232, 0.4379]], "relaxed_in": "r²SCAN", "starting_structure": "a calculated one from the Alexandria database"}, "values": {"has_imaginary_modes": false, "highest_frequency_cm-1": 555, "optical_frequencies_at_gamma_cm-1": [45, 63, 67, 70, 72, 72, 81, 84, 85, 89, 98, 99, 99, 109, 109, 118, 120, 128, 129, 129, 132, 140, 149, 155, 162, 164, 170, 173, 178, 180, 188, 194, 198, 199, 205, 213, 217, 217, 225, 228, 236, 237, 241, 242, 242, 243, 251, 254, 262, 273, 275, 281, 288, 297, 298, 305, 313, 325, 336, 341, 345, 347, 350, 357, 368, 376, 381, 389, 393, 404, 404, 420, 431, 437, 447, 462, 490, 516, 517, 528, 535], "highest_longitudinal_frequency_at_gamma_cm-1": 555, "frequencies_at_zone_boundary_cm-1": {"q = (0, 0, 1/2)": [21, 21, 58, 58, 61, 61, 68, 68, 78, 78, 81, 81, 88, 88, 103, 103, 113, 113, 118, 118, 128, 128, 139, 139, 142, 142, 158, 158, 171, 171, 182, 182, 185, 185, 193, 193, 201, 201, 211, 211, 219, 219, 226, 226, 235, 235, 245, 245, 256, 256, 259, 259, 264, 264, 288, 288, 304, 304, 315, 315, 336, 336, 347, 347, 361, 361, 368, 368, 380, 380, 392, 392, 404, 404, 427, 427, 439, 439, 454, 454, 539, 539, 544, 544], "q = (1/2, 0, 0)": [29, 42, 47, 47, 61, 68, 68, 76, 82, 84, 89, 90, 94, 99, 102, 110, 111, 111, 124, 125, 130, 131, 132, 135, 142, 147, 149, 157, 161, 167, 170, 178, 179, 180, 188, 192, 193, 195, 205, 212, 216, 223, 228, 235, 237, 240, 240, 243, 249, 257, 261, 264, 264, 266, 273, 305, 308, 313, 321, 324, 325, 334, 336, 345, 346, 365, 378, 379, 383, 384, 385, 408, 410, 420, 424, 425, 427, 437, 445, 453, 530, 532, 542, 542], "q = (0, 1/2, 1/2)": [40, 40, 49, 49, 70, 70, 70, 70, 84, 84, 85, 85, 94, 94, 100, 100, 101, 101, 115, 115, 121, 121, 135, 135, 145, 145, 165, 165, 167, 167, 177, 177, 192, 192, 194, 194, 204, 204, 208, 208, 216, 216, 224, 224, 235, 235, 247, 247, 252, 252, 262, 262, 278, 278, 287, 287, 307, 307, 315, 315, 335, 335, 342, 342, 354, 354, 360, 360, 390, 390, 397, 397, 417, 417, 418, 418, 439, 439, 451, 451, 541, 541, 543, 543], "q = (0, 1/2, 0)": [40, 40, 51, 51, 55, 55, 61, 61, 76, 76, 85, 85, 98, 98, 104, 104, 107, 107, 118, 118, 122, 122, 130, 130, 140, 140, 161, 161, 175, 175, 183, 183, 190, 190, 195, 195, 204, 204, 210, 210, 225, 225, 230, 230, 235, 235, 249, 249, 259, 259, 271, 271, 279, 279, 289, 289, 296, 296, 318, 318, 335, 335, 341, 341, 351, 351, 359, 359, 390, 390, 397, 397, 408, 408, 435, 435, 454, 454, 497, 497, 517, 517, 534, 534], "q = (1/2, 1/2, 0)": [41, 41, 58, 58, 62, 62, 80, 80, 86, 86, 90, 90, 97, 97, 99, 99, 101, 101, 119, 119, 129, 129, 135, 135, 143, 143, 152, 152, 166, 166, 176, 176, 179, 179, 195, 195, 200, 200, 213, 213, 218, 218, 223, 223, 236, 236, 245, 245, 254, 254, 260, 260, 269, 269, 275, 275, 309, 309, 317, 317, 335, 335, 338, 338, 365, 365, 380, 380, 393, 393, 394, 394, 406, 406, 427, 427, 433, 433, 450, 450, 531, 531, 542, 542], "q = (1/2, 0, 1/2)": [47, 47, 56, 56, 71, 71, 75, 75, 79, 79, 83, 83, 89, 89, 98, 98, 112, 112, 122, 122, 134, 134, 137, 137, 152, 152, 166, 166, 172, 172, 174, 174, 179, 179, 194, 194, 202, 202, 206, 206, 213, 213, 228, 228, 235, 235, 237, 237, 254, 254, 257, 257, 282, 282, 296, 296, 307, 307, 318, 318, 320, 320, 328, 328, 352, 352, 373, 373, 387, 387, 397, 397, 420, 420, 438, 438, 451, 451, 475, 475, 522, 522, 528, 528], "q = (1/2, 1/2, 1/2)": [49, 49, 50, 50, 68, 68, 78, 78, 83, 83, 86, 86, 93, 93, 103, 103, 108, 108, 110, 110, 134, 134, 141, 141, 161, 161, 161, 161, 170, 170, 172, 172, 179, 179, 187, 187, 205, 205, 208, 208, 222, 222, 223, 223, 233, 233, 238, 238, 264, 264, 267, 267, 269, 269, 280, 280, 306, 306, 308, 308, 330, 330, 332, 332, 364, 364, 370, 370, 386, 386, 388, 388, 426, 426, 432, 432, 463, 463, 468, 468, 524, 524, 525, 525]}, "dispersion_cm-1": {"(ζ, 0, 0)": {"ζ = 0": [0, 0, 0, 45, 63, 67, 70, 72, 72, 81, 85, 85, 89, 98, 99, 101, 109, 114, 118, 120, 128, 129, 129, 132, 140, 149, 155, 163, 164, 170, 173, 178, 180, 189, 194, 198, 199, 205, 217, 217, 217, 225, 228, 236, 237, 241, 242, 243, 251, 254, 262, 265, 273, 275, 288, 295, 298, 305, 313, 325, 332, 336, 341, 345, 350, 357, 365, 376, 381, 389, 393, 404, 404, 409, 421, 431, 437, 447, 490, 495, 517, 528, 531, 535], "ζ = 1/4*": [35, 38, 49, 53, 62, 63, 68, 74, 78, 82, 86, 93, 94, 98, 101, 103, 105, 110, 118, 118, 124, 125, 126, 135, 138, 153, 155, 162, 166, 167, 175, 177, 179, 188, 190, 190, 198, 202, 205, 212, 220, 229, 229, 235, 235, 241, 243, 248, 253, 255, 261, 268, 277, 280, 284, 290, 292, 308, 317, 322, 333, 334, 341, 343, 345, 352, 360, 373, 384, 393, 395, 401, 408, 418, 419, 426, 436, 441, 472, 472, 528, 531, 534, 539], "ζ = 1/2": [29, 42, 47, 47, 61, 68, 68, 76, 82, 84, 89, 90, 94, 99, 102, 110, 111, 111, 124, 125, 130, 131, 132, 135, 142, 147, 149, 157, 161, 167, 170, 178, 179, 180, 188, 192, 193, 195, 205, 212, 216, 223, 228, 235, 237, 240, 240, 243, 249, 257, 261, 264, 264, 266, 273, 305, 308, 313, 321, 324, 325, 334, 336, 345, 346, 365, 378, 379, 383, 384, 385, 408, 410, 420, 424, 425, 427, 437, 445, 453, 530, 532, 542, 542]}, "(0, ζ, 0)": {"ζ = 0": [0, 0, 0, 45, 63, 67, 70, 72, 74, 81, 83, 85, 93, 99, 99, 102, 109, 109, 118, 120, 128, 129, 129, 132, 140, 155, 160, 162, 167, 170, 173, 180, 188, 191, 194, 198, 199, 213, 216, 217, 221, 225, 228, 236, 237, 241, 243, 243, 246, 251, 262, 273, 275, 281, 288, 296, 297, 305, 313, 325, 335, 341, 341, 345, 347, 350, 360, 368, 376, 381, 393, 404, 404, 420, 431, 437, 447, 462, 490, 502, 516, 517, 532, 535], "ζ = 1/4*": [20, 28, 33, 49, 57, 65, 67, 69, 74, 77, 79, 91, 93, 99, 101, 109, 109, 110, 113, 117, 124, 125, 130, 132, 138, 148, 161, 166, 166, 173, 177, 184, 189, 191, 192, 200, 200, 204, 214, 217, 221, 225, 229, 231, 238, 238, 245, 249, 249, 258, 265, 268, 274, 283, 291, 295, 297, 300, 315, 320, 332, 340, 341, 342, 349, 352, 358, 363, 382, 386, 397, 401, 402, 416, 433, 436, 449, 459, 493, 501, 516, 517, 532, 535], "ζ = 1/2": [40, 40, 51, 51, 55, 55, 61, 61, 76, 76, 85, 85, 98, 98, 104, 104, 107, 107, 118, 118, 122, 122, 130, 130, 140, 140, 161, 161, 175, 175, 183, 183, 190, 190, 195, 195, 204, 204, 210, 210, 225, 225, 230, 230, 235, 235, 249, 249, 259, 259, 271, 271, 279, 279, 289, 289, 296, 296, 318, 318, 335, 335, 341, 341, 351, 351, 359, 359, 390, 390, 397, 397, 408, 408, 435, 435, 454, 454, 497, 497, 517, 517, 534, 534]}, "(0, 0, ζ)": {"ζ = 0": [0, 0, 0, 45, 63, 67, 70, 72, 72, 81, 85, 86, 89, 98, 99, 101, 109, 115, 118, 120, 128, 129, 130, 132, 140, 149, 155, 163, 164, 170, 173, 178, 180, 189, 194, 199, 205, 206, 217, 217, 217, 225, 228, 236, 237, 241, 242, 243, 244, 251, 254, 262, 273, 275, 288, 288, 298, 305, 313, 325, 336, 341, 345, 346, 350, 357, 367, 376, 378, 381, 389, 393, 404, 404, 420, 431, 437, 447, 471, 490, 517, 528, 535, 552], "ζ = 1/4*": [13, 31, 42, 46, 57, 67, 68, 69, 75, 76, 79, 82, 90, 95, 105, 109, 110, 112, 116, 120, 126, 129, 131, 140, 140, 152, 155, 157, 163, 167, 178, 181, 186, 187, 192, 197, 202, 206, 210, 216, 223, 226, 229, 230, 234, 236, 240, 245, 248, 250, 253, 264, 270, 277, 285, 289, 293, 309, 310, 326, 332, 343, 343, 350, 353, 361, 365, 373, 380, 380, 390, 393, 404, 404, 427, 428, 439, 441, 453, 479, 532, 532, 539, 550], "ζ = 1/2": [21, 21, 58, 58, 61, 61, 68, 68, 78, 78, 81, 81, 88, 88, 103, 103, 113, 113, 118, 118, 128, 128, 139, 139, 142, 142, 158, 158, 171, 171, 182, 182, 185, 185, 193, 193, 201, 201, 211, 211, 219, 219, 226, 226, 235, 235, 245, 245, 256, 256, 259, 259, 264, 264, 288, 288, 304, 304, 315, 315, 336, 336, 347, 347, 361, 361, 368, 368, 380, 380, 392, 392, 404, 404, 427, 427, 439, 439, 454, 454, 539, 539, 544, 544]}}, "density_of_states": {"bin_width_cm-1": 40, "percent_of_modes": [2, 9, 12, 9, 11, 12, 9, 7, 7, 7, 6, 3, 1, 5]}, "mean_frequency_cm-1": 241, "mean_frequency_by_element_cm-1": {"Ca": 200, "Sb": 163, "F": 265}, "debye_temperature_of_the_mean_frequency_K": 463, "widest_gap_cm-1": 6, "branch_groups": [{"branches": 80, "range_cm-1": [0, 508], "kinetic_energy_percent": {"F": 71, "Ca": 15, "Sb": 14}}, {"branches": 4, "range_cm-1": [514, 555], "kinetic_energy_percent": {"F": 87, "Sb": 12}}], "zero_point_energy_meV_per_atom": 44.9, "vibrational_free_energy_meV_per_atom": {"50 K": 44, "100 K": 41, "200 K": 27, "298 K": 3, "600 K": -111, "1000 K": -321}, "vibrational_entropy_J_per_K_mol_atoms": {"50 K": 2.9, "100 K": 8.6, "200 K": 19.4, "298 K": 27.6, "600 K": 43.8, "1000 K": 56.2}, "isochoric_heat_capacity_J_per_K_mol_atoms": {"50 K": 5.2, "100 K": 11.8, "200 K": 19.0, "298 K": 21.8, "600 K": 24.1, "1000 K": 24.6}, "isochoric_specific_heat_at_298_K_J_per_g_K": 0.594, "mean_on_site_force_constant_N_per_m": {"Ca": 113, "Sb": 304, "F": 99}, "rms_displacement_along_one_axis_at_298_K_Å": {"Ca": 0.122, "Sb": 0.104, "F": 0.146}, "rms_displacement_along_one_axis_at_0_K_Å": {"Ca": 0.054, "Sb": 0.038, "F": 0.07}, "rms_displacement_by_axis_at_298_K_Å": {"Ca": {"a": 0.117, "b": 0.12, "c": 0.101}, "Sb": {"a": 0.114, "b": 0.097, "c": 0.097}, "F": {"a": 0.15, "b": 0.144, "c": 0.13}}}, "ground_state": {"method": "r²SCAN", "program": "dft", "energy_above_hull_meV_per_atom": 14, "magnetic_order": "none"}, "notes_on_the_results": {"notes": ["The zone's boundary is listed only where a wave doubles the cell. The softest mode there has 43% of its kinetic energy on Sb, 37% on F and 20% on Ca.", "The remaining notes are on the crystal's structure and ground state.", "The crystal's relaxation moved far from the starting structure.", "Started from a learned potential's guess instead, DFT relaxes the crystal into another form, with space group Cmcm and 13.82 Å³ per atom, which is 3 meV per atom lower."]}, "run_times": {"this_property": ["r²SCAN single point (28 atoms, 32 k-points): 22 s on 4 vCPUs (AMD EPYC).", "r²SCAN single point, 190 runs: from 6 s (28 atoms, 32 k-points) to 83 s (56 atoms, 16 k-points) on 16 vCPUs, summing to 60 min.", "r²SCAN DFPT permittivity and Born charges with their ground state (28 atoms, 36 k-points, further k-points of its own for the field's response): 24 s on 16 vCPUs (Intel Xeon).", "phonopy, phonon spectrum and thermal properties from given force constants (28 atoms): 9 s on 4 vCPUs (AMD EPYC).", "phonopy, phonon density of states from given force constants (28 atoms): 4 s on 4 vCPUs (AMD EPYC).", "phonopy, phonon dispersion from given force constants (28 atoms): 2 s on 4 vCPUs (AMD EPYC).", "Together these used 16 vCPU-hours."]}}